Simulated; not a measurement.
{"formula": "Na2TiSi4O11·2H2O", "space_group": "P42_12", "property": "lattice thermal conductivity", "of": {"temperature_K": 300}, "method": {"name": "the phonons' Boltzmann equation with three-phonon, four-phonon and isotope scattering, and wave-like tunnelling between branches, on forces from r²SCAN", "program": "The DFT code, phono3py 4.13 and FourPhonon 1.3, with our own scripts for the force constants", "known_error": "In our tests near 300 K, some in PBEsol, crystals that were too anharmonic for this method or had imaginary modes came out at 0.3 to 4 times the measured value."}, "notes": ["An element's sites are numbered in the order in which the structure lists them.", "Wavevectors q are in the reciprocal axes of the conventional cell.", "The remaining notes are on the crystal's structure and ground state.", "A real form can lie above another if it is made at high pressure or temperature. DFT can also misrank two forms, as r²SCAN puts rutile above anatase, and hcp Co above bcc.", "In a wide-gap oxide of Ti, V, Nb, Ta, Mo or W, the gap in r²SCAN is typically 0 to 15% below the measured edge of absorption, by our tests."], "caution": "Some of these results are doubtful; see the notes after them.", "values": {"conductivity_W_per_m_K": null}, "structure": {"cell": {"a": 7.354, "c": 10.679}, "sites": [["Na", "4d", 0, 0, 0.1672], ["Ti", "2c", 0, 0.5, 0.218], ["H", "8g", 0.1284, 0.2791, 0.0128], ["Si", "8g", 0.1792, 0.7424, 0.6458], ["O", "2c", 0, 0.5, 0.0572], ["O", "4e", 0.1493, 0.1493, 0], ["O", "4f", 0.2868, 0.2868, 0.5], ["O", "8g", 0.0383, 0.2481, 0.675], ["O", "8g", 0.1131, 0.7311, 0.2619]], "relaxed_in": "r²SCAN", "starting_structure": "a measured one from the Crystallography Open Database"}, "ground_state": {"method": "r²SCAN", "program": "dft", "energy_above_hull_meV_per_atom": 11, "magnetic_order": "none"}, "notes_on_the_results": {"notes": ["The conductivity isn't settled, since the calculation gives its phonons a mean width of 15.8% of their frequencies, counting none as over 100%, which is too wide for the method, whose limit is 8%. That width may be the method's error, since the crystal has stiff bonds, with phonons up to 3594 cm⁻¹, and where such bonds swing, as in a molecular ion, this method can overstate four-phonon scattering. Without four-phonon scattering, whose calculated rates are unsure once they are so high, the mean width would be 7.4%. The fitted force constants give no imaginary phonon.", "The solution itself came to 1.47 W/(m K), as a mean over directions. That and the figures below may be far off, and count as no values. In our tests, crystals that were too anharmonic mostly came out at 0.4 to 0.9 times their measured conductivities, but CuI at 4 times. The force constants were fitted to the forces in 36 randomly displaced supercells, with Born charges found by perturbation theory with r²SCAN.", "By direction, the solution came to 1.76 W/(m K) in the plane of a and b, and 0.88 along c.", "The heat capacity is 2.12 MJ/(m³ K). In displacements as large as classical thermal motion's, the cubic forces are 15% of the harmonic ones. The strongest bonds set that figure, which says little of a loosely held atom. Over all the modes, most of which carry little heat, the phonons' widths are on average 15.8% of their frequencies, and would be 7.4% without four-phonon scattering. Four-phonon collisions make 23% of the scattering of those that carry the heat.", "Half of the heat is carried by phonons below 102 cm⁻¹, and nine tenths below 488, in a spectrum that reaches 3594 and whose widest gap runs from 1622 to 3471. Half is carried by free paths of over 0.80 nm, in modes that hold 2.7% of the heat capacity. Half is carried by phonons that are faster than 2.2 km/s, and half by those that live longer than 0.40 ps. These medians follow whichever modes still carry the heat, so more scattering can raise them.", "By frequency, in steps of 100 cm⁻¹ from zero, the shares of the heat are 50, 18, 9, 7, 7 and 5%, with 4% above 600. By branch, counted from the lowest at each wavevector, the first 6 carry 2, 2, 0, 31, 2 and 1%, and the other 138 together 63%.", "These are the 8 modes with the largest shares of the heat on this mesh of 75 wavevectors, each with its number of equivalent wavevectors, its frequency, speed and lifetime, and their joint share: branch 4 at q = (1/5, 0, 0), ×4, 43 cm⁻¹, 4.3 km/s, 6.4 ps, 27.0%; branch 4 at q = (1/5, 0, 1/3), ×8, 50 cm⁻¹, 2.4 km/s, 1.1 ps, 2.7%; branch 8 at q = (1/5, 0, 0), ×4, 72 cm⁻¹, 4.3 km/s, 0.41 ps, 1.8%; branch 7 at q = (2/5, 1/5, 0), ×8, 85 cm⁻¹, 3.5 km/s, 0.43 ps, 1.6%; branch 25 at q = (2/5, 1/5, 1/3), ×16, 168 cm⁻¹, 2.7 km/s, 0.28 ps, 1.2%; branch 7 at q = (2/5, 0, 0), ×4, 78 cm⁻¹, 2.6 km/s, 0.88 ps, 1.0%; branch 8 at q = (2/5, 0, 1/3), ×8, 84 cm⁻¹, 2.2 km/s, 0.62 ps, 1.0%; branch 23 at q = (2/5, 1/5, 1/3), ×16, 150 cm⁻¹, 2.0 km/s, 0.43 ps, 1.0%. The modes nearest Γ also stand for the longer waves that the mesh misses, so their shares, and those of the lowest frequencies, depend on the mesh. The four-phonon rates are sampled at random, so the lifetime and share of a mode that is scattered mostly that way can be far off.", "It would be 12% higher without four-phonon scattering, the same with one isotope of each element, and the same by relaxation times. Tunnelling between modes gives 81% of it, or 1.2 W/(m K), which is left out of the shares of the heat above. Our own correction for the longest sound waves, which phono3py's mesh samples poorly, gives 3% of the conductivity. In grains of 100 nm, whose walls scatter every phonon, it is 1.45 W/(m K), or 99% as much. That includes 1.2 W/(m K) of tunnelling, which was calculated again with the walls' scattering added to the modes' widths. Of the heat in those grains, tunnelling aside, half is carried below 117 cm⁻¹ and nine tenths below 495, and the lowest three branches carry 4%. With tunnelling, the conductivity within such a grain is 1.73 W/(m K) along a, 1.73 along b and 0.88 along c. Tunnelling isn't calculated again for the mean values without four-phonon scattering and with one isotope of each element, but is held at 1.2 W/(m K).", "By the fitted force constants, the lowest optical mode at Γ is 45 cm⁻¹, with 80% of its kinetic energy on O (41% on O5 and 32% on O3) and 14% on Si; and the lowest mode of the waves that double the cell, at X, is 34 cm⁻¹, with 74% of its kinetic energy on O (25% on O3 and 23% on O5) and 14% on Si. Under 40 cm⁻¹ the fit can be off by tens of cm⁻¹, and can hide a weak instability. A mode can be low because its atoms are heavy, so these shares needn't show which atom is held most loosely.", "At 300 K its phonons are strongly damped. Heat then also shifts their frequencies, which is left out, and can change the value by a third or more. The widths and the four-phonon share may be too high, and the conductivity too low, since the crystal has stiff bonds, with phonons up to 3594 cm⁻¹, and where such bonds swing, as in a molecular ion, this method can overstate four-phonon scattering. Hydrogen's zero-point motion is large, and its effect on the force constants is left out. In our test, r²SCAN gave LiH 1.5 times its measured conductivity, and NaH 3 times a pressed pellet's.", "A separate calculation of its harmonic spectrum, by frozen waves, found no imaginary mode at its own wavevectors.", "The remaining notes are on the crystal's structure and ground state.", "The crystal lies 11 meV per atom above another structure of this formula, a measured one (COD 9001637) in space group P2_1/c."]}, "run_times": {"this_property": ["Drawing of randomly displaced supercells: 4 s on 4 vCPUs (AMD EPYC).", "r²SCAN single point, 40 runs: from 9 s (144 atoms, 2 k-points) to 56 s (240 atoms, 6 k-points) on 16 vCPUs, summing to 14 min.", "r²SCAN DFPT permittivity and Born charges with their ground state (48 atoms, 3×3×3 k-mesh, further k-points of its own for the field's response): 23 s on 16 vCPUs (AMD EPYC).", "phono3py and FourPhonon, phonon Boltzmann transport with three-phonon scattering and randomly sampled four-phonon processes, after a fit of force constants to given forces (48 atoms, 75 three-phonon q-points): 6.2 min on 16 vCPUs (AMD EPYC).", "Together these used 5.4 vCPU-hours."]}}